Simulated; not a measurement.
{"formula": "Ba2ZrTiS6", "space_group": "R-3m", "property": "effective masses", "method": {"name": "r²SCAN without spin–orbit coupling or phonons, as the bare bands' conductivity masses, averaged over each edge's carriers at 300 K", "program": "The DFT code and BoltzTraP2 26.3.1"}, "notes": ["A carrier's mass is the harmonic mean over directions.", "The distance to the next band is the least at one k-point, among the states within 0.1 eV of the edge.", "A density-of-states mass gives the effective density of states at 300 K, and can lie under the conductivity mass where a band isn't parabolic."], "caution": "Some of these results are doubtful; see the notes after them.", "structure": {"cell": {"a": 6.932, "c": 35.149}, "sites": [["Ba", "6c", 0, 0, 0.1271], ["Ba", "6c", 0, 0, 0.2918], ["Zr", "6c", 0, 0, 0.4128], ["Ti", "3a", 0, 0, 0], ["Ti", "3b", 0, 0, 0.5], ["S", "18h", 0.1618, 0.8382, 0.0397], ["S", "18h", 0.1646, 0.8354, 0.459]], "relaxed_in": "r²SCAN", "starting_structure": "a calculated one from the Alexandria database"}, "values": {"electron_mass_mₑ": 0.3, "electron_masses_by_direction_mₑ": {"in the ab plane": 0.33, "along c": 0.26}, "electron_density_of_states_mass_mₑ": 0.27, "effective_density_of_conduction_states_at_300_K_per_cm3": 3.5e+18, "conduction_bottom_at": "Γ", "distance_to_the_next_conduction_band_eV": 0.48, "hole_mass_mₑ": 0.78, "hole_masses_by_direction_mₑ": {"in the ab plane": 0.62, "along c": 1.5}, "hole_density_of_states_mass_mₑ": 0.79, "effective_density_of_valence_states_at_300_K_per_cm3": 1.7e+19, "valence_top_at": "Γ", "distance_to_the_next_valence_band_eV": 0.09}, "ground_state": {"method": "r²SCAN", "program": "dft", "energy_above_hull_meV_per_atom": 41, "magnetic_order": "none"}, "notes_on_the_results": {"notes": ["The gap of these bands, 0.17 eV, is well under HSE06's with spin–orbit coupling, 0.64, so a light band's mass is probably too light.", "The remaining notes are on the crystal's structure and ground state.", "In r²SCAN, a gap as narrow as this crystal's is often half the real one, or less."], "on_the_method": {"known_error": "These bands' gap is far from HSE06's, which our tests don't cover, and a light band's mass can then be off by a factor of two or more."}}, "run_times": {"this_property": ["r²SCAN single point with band energies, 6 runs (20 atoms, 49 k-points): from 7 s (bands at 16 k-points) to 39 s (bands at 320 k-points) on 16 vCPUs (AMD EPYC), summing to 2.1 min.", "BoltzTraP2, band interpolation and Boltzmann transport (20 atoms, 7 bands, 227 irreducible k-points): 6 s on 4 vCPUs (AMD EPYC).", "Together these used 34 vCPU-minutes."]}}